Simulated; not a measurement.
{"formula": "PbReO4Cl", "space_group": "Pmn2_1", "property": "large polarons", "method": {"name": "r²SCAN, by Fröhlich's model and Feynman's solution of it, from the band masses, the Born charges and the vibrations at Γ", "program": "dft", "known_error": "In our tests on six simple semiconductors and halides, the electrons' coupling lay within 20% of the value that follows from measurements in five (listed by Devreese, arXiv:cond-mat/0004497) and was half of it in CuCl (whose measured phonon we took from memory), and holes, edges of d or f bands and compounds of Pb, Bi or Po weren't tested."}, "notes": ["Spin–orbit coupling is left out. Where an edge is made of the levels of Pb or Re, other than s levels, it can change that carrier's mass severalfold, and the other values change with the mass.", "Masses are in electron masses, at the polar phonons' energy from each band edge, and α is the Fröhlich coupling. The model leaves out short-range forces, which can trap a carrier whatever its α.", "Here k is in the reciprocal vectors of the cell that is given.", "The remaining notes are on the crystal's structure and ground state.", "The gap in r²SCAN is typically 20 to 30% too narrow, by our tests.", "With spin–orbit coupling a gap in r²SCAN is usually too narrow, so it needn't be nearer the real one than the gap without."], "caution": "Some of these results are doubtful; see the notes after them.", "values": {"electron_frohlich_coupling": null, "electron_polaron_binding_meV": null, "electron_polaron_mass_m_e": null, "hole_frohlich_coupling": 9.11, "hole_polaron_binding_meV": null, "hole_polaron_mass_m_e": null, "mean_longitudinal_polar_phonon_meV": 24}, "structure": {"cell": {"a": 5.718, "b": 9.446, "c": 4.516}, "sites": [["Pb", "2a", 0, 0.1774, 0], ["Re", "2a", 0, 0.6301, 0.0079], ["O", "2a", 0, 0.4559, 0.8926], ["O", "2a", 0, 0.6291, 0.3868], ["O", "4b", 0.2483, 0.2807, 0.3981], ["Cl", "2a", 0, 0.9632, 0.4337]], "relaxed_in": "r²SCAN", "starting_structure": "a measured one from the Crystallography Open Database"}, "ground_state": {"method": "r²SCAN", "program": "dft", "energy_above_hull_meV_per_atom": 0, "magnetic_order": "none"}, "notes_on_the_results": {"notes": ["ε∞ is 4.10 and ε₀ is 22.2, and 1/ε∞ − 1/ε₀, as a mean over directions, is 0.196. The longitudinal polar modes that screen most lie between 14 and 119 meV. One mean stands for them only roughly.", "Electrons, at a point near k = (0.37, 0, 0.5): the conductivity mass is 3.7, and α uses ⟨√m⟩² = 3.9, over 2 bands. Summed over the polar modes, α is 9.89, and with a mean phonon of 24 meV the length √(ħ/2mω) is 6.4 Å. The polaron is bound by 318 meV, and its mass is 450. The bands' mixing, which is left out, would make the polaron heavier. By direction and band, the masses run from about 1.9 to 10 or more, so one mass stands for them only roughly. The polaron's binding and mass are unsure, since so strongly coupled a carrier may well trap itself and hop, which a large polaron's model doesn't describe. None of these numbers for the electrons counts as a value, since in r²SCAN another valley at a point near k = (0.33, 0.5, 0.31), or a flat stretch of the band, lies within 0.05 eV of their edge, and the model leaves that out.", "Holes, at Γ: the conductivity mass is 2.8, and α uses ⟨√m⟩² = 3.3. Summed over the polar modes, α is 9.11, and with a mean phonon of 24 meV the length √(ħ/2mω) is 6.9 Å. The polaron is bound by 280 meV, and its mass is 540. With the band's anisotropy, the coupling is taken to add to the polaron's mass as α = 11.13 would in a round band. By direction and band, the masses run from about 1.3 to 8.2 or more, so one mass stands for them only roughly. The polaron's binding and mass count as no value, since so strongly coupled a carrier may well trap itself and hop, which a large polaron's model doesn't describe."]}, "run_times": {"this_property": ["r²SCAN DFPT Γ-point phonons, permittivity and Born charges with their ground state (14 atoms, 40 k-points, further k-points of its own for the field's response): 72 s on 16 vCPUs (Intel Xeon).", "r²SCAN DFPT Γ-point phonons with their ground state (14 atoms, 144 k-points): 81 s on 16 vCPUs (Intel Xeon).", "r²SCAN single point with band energies (14 atoms, 40 k-points, bands at 99 k-points): 22 s on 16 vCPUs (Intel Xeon).", "r²SCAN single point with band energies, 5 runs (14 atoms, 40 k-points): from 15 s (bands at 1 k-point) to 40 s (bands at 56 k-points) on 4 vCPUs (Intel Xeon), summing to 1.9 min.", "Together these used 54 vCPU-minutes."]}}